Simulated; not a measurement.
{"property": "capture of carriers at a defect's level", "host": "4H-SiC", "formula": "SiC", "space_group": "P6_3mc", "defect": "As on a site of Si next to a vacancy of C", "symbol": "As_Si–v_C", "level": "(+3/+2)", "lies_on": "the hexagonal site of Si and the quasi-cubic site of C", "series": ["Capture at the levels of As_Si–v_C in 4H-SiC", "Capture at the (+3/+2) level of As_Si in 4H-SiC, alone and with a neighbouring defect", "Capture at the (+3/+2) level of v_C in 4H-SiC, alone and with a neighbouring defect"], "method": "Every value is calculated by DFT, and not measured, in our plane-wave PAW DFT code. Each is under its method's name: the screened hybrid HSE06; DD-r²SCAN, which is r²SCAN with a share of 1/ε∞ = 0.151 of unscreened exact exchange; the middle-range hybrid HISS; or plain r²SCAN, whose gap is too narrow. The cell has 160 sites, on r²SCAN's lattice, with a shifted 2×2×2 k-mesh and smooth cutoffs centred on 390 eV (HSE06, DD-r²SCAN, HISS and r²SCAN). Each charge's start came from a search of many sites, shapes and spins in r²SCAN and HSE06, on an earlier build. HSE06 relaxed those starts. To find two states that a downhill path joins, one charge's structure is then given the other charge and relaxed. Each method relaxed both states at those spins, and followed each along the line through the minima, with closed shells kept unpolarised. Lower electronic states were searched for at both minima's structures, and not at the other points. The points take a looser SCF tolerance than the default, which moved a test's energy by under 0.2 meV. Where the carrier leaves its orbital on the defect, the difference of the two curves is extended as a straight line. Levels have Kumagai and Oba's correction (Phys. Rev. B 89, 195205), and count from that method's own band edges. The ions beyond the cell are added, as a second vibration that a point charge displaces, to the relaxation energies, Huang–Rhys factors, light, barriers and cross-sections. Cross-sections follow Alkauskas, Yan and Van de Walle (Phys. Rev. B 90, 075202), on each method's anharmonic curves. All take HSE06's electron–phonon coupling with the bands within 26 meV of the edge, uncorrected for the cell's charge, and a point charge's Sommerfeld factor at HSE06's harmonic mean mass. That analysis is by our own code. There is no spin–orbit coupling, dispersion term, vibrational entropy or narrowing of the gap by vibrations.", "lab_check": {"result": "This kind missed most of the marks that were set before it was compared with measurements. Only its levels passed. The figures are HSE06's, mostly for Si, Ge and GaN, and no gate oxide or silicon nitride was checked.", "levels": "Passed in HSE06 and DD-r²SCAN, and missed in the other two. 55 of 57 were found, and missed by 0.13 eV on average (10% of the gap), and by up to 0.67. DD-r²SCAN's missed by 0.13, HISS's by 0.18 and r²SCAN's by 0.28. Differences within a host missed by 0.14 eV, which is 90% of their mean size, though those over 0.2 eV had the right sign in 93% of pairs. The only three in oxides (Ga₂O₃ and ZnO) were all about 0.4 eV too shallow (34 to 71% of their depth). HSE06's gaps of GaN and AlN are 8% too narrow, and the other hybrids' 5 to 16% too wide. Oxides' gaps may be further off.", "relaxation_energies": "Missed. 20 were too large by 0.17 eV on average (53% of the measured mean), as an offset and not a factor, and the other hybrids' were larger still. In GaN about 0.07 eV of that comes from how the measured ones are defined. Changes within a host were good to 28%, and those over 0.1 eV had the right sign in 96% of pairs. Ten phonon energies were 37% too low, largely as they leave out the ions beyond the cell.", "light": "Missed. All 16 energies were too low, by 0.45 eV on average (17%; DD-r²SCAN's missed by 12% and HISS's by 11%) and by up to 1.3 in ZnO, though changes over 0.2 eV within a host all had the right sign. Ten widths in GaN were within 11% on average, but their order was unreliable.", "cross_sections": "Missed badly. 30 of 44 got a value. The 16 that release under three times their relaxation energy were off by a median factor of 10, and by up to 10⁵. The other 14 were off by a median factor of about 6,000, and by up to 10¹⁰ or more, nearly all too low, as were all 7 at attractive centres.", "barriers": "Missed. The cross-sections' own had a value for only 11, which missed by 0.02 eV on average, or as much as their size. Of the 16 classical barriers on the curves, 8 were under 0.1 eV, and the rest were 0.12 to 2.3 eV. So a high barrier or a small cross-section here doesn't show that the real capture is slow."}, "known_error": "A random sample, of 69 levels of 25 defects, was repeated in HSE06 in a cell about twice as large, at one k-point. In gaps over 2 eV the levels moved by 0.3% of the gap on average, the relaxation energies by 1.5% of their mean and the barriers by 5% of theirs. In narrower gaps those were 1.3%, 7% and 27%, the last mostly in a few cases. Cross-sections typically moved under twofold, but at worst by over 10⁵ (in Ge). By the later, fuller set of those repeats, about one in nine distances between the minima, and one in seven Huang–Rhys factors, moved by 10% or more. Searching 26 crossings in all coordinates changed their barriers by about 20% of their mean, and lowered 5 by over 0.1 eV. In a small cell, VASP's HSE06 repeated 172 sums of the two relaxation energies to 0.3% of their mean in the wider gaps, and to 0.5% in the narrower. In one more it ended in another electronic state, and was 55% higher. A barrier that rests on an extended curve is rough. Searching 61 defects again, with three times the random moves, found a lower state at 7 of their 183 stable charges (4%).", "definitions": "Q is the mass-weighted distance along the straight line from the higher charge's minimum (x = 0) to the lower's (x = 1). A charge's relaxation energy is its energy at the other's structure above its own minimum. Its phonon energy is from the cell's curvature along Q about that minimum, and its Huang–Rhys factor counts the phonons in its relaxation. A barrier on the curves is the least classical energy at which the two states meet, with the carrier at its band's edge. Tunnelling or a crossing off the line can make a real activation energy far lower, and a repulsive centre's field adds to it. Marcus's is (released − λ)²/4λ, for the mean relaxation energy λ, where the two are within twofold. A capture is inverted if it releases more than the final charge's relaxation energy. Light's energies are vertical ones, between the level and that band's edge. They're given where they lie in the gap and both charges keep the carrier on the defect, and don't show that it glows. A width is at half height, for a Gaussian. It takes one vibration along the line for all those in the cell, and so is narrower than they would give wherever soft and stiff ones both take part. A cross-section is for direct capture by many phonons alone, into one final structure, and is the coefficient over √(3kT/m), with the density-of-states mass. It leaves out capture through excited or hydrogen-like states, other vibrations, Auger capture and light, so a real one can be far larger. The carrier is taken to be in its band, though many oxides trap holes by themselves. A host's atom between the sites, with an empty site beside it, has sometimes just swung aside by about 1 Å, with its bonds whole. A small v is a vacancy.", "notes_with_values_in_HSE06_unless_they_name_another_method": ["Some of these results are doubtful; see the notes after them."], "band_gap_eV": {"HSE06": 3.14, "DD-r²SCAN": 3.5, "HISS": 3.68, "r²SCAN": 2.61}, "level_above_valence_band_eV": {"HSE06": 0.76, "DD-r²SCAN": 0.84, "HISS": 1.11, "r²SCAN": 0.31}, "distance_between_the_minima_u½Å": {"HSE06": 1.89, "DD-r²SCAN": 1.87, "HISS": 1.89, "r²SCAN": 1.78}, "longest_move_of_an_atom_Å": {"HSE06": 0.19, "DD-r²SCAN": 0.2, "HISS": 0.17, "r²SCAN": 0.19}, "part_of_each_relaxation_energy_from_ions_beyond_the_cell_eV": 0.09, "states": [{"charge": 3, "net_spin_μB": 0, "structure_in_HSE06": "One As lies on a 4-fold site of Si, with 3 C at 1.95 Å. A 4-fold site of C is empty, 1.76 Å from the As.", "relaxation_energy_eV": {"HSE06": 0.53, "DD-r²SCAN": 0.53, "HISS": 0.59, "r²SCAN": 0.46}, "phonon_energy_meV": {"HSE06": 33, "DD-r²SCAN": 33, "HISS": 35, "r²SCAN": 32}, "Huang_Rhys_factor": {"HSE06": 14.0, "DD-r²SCAN": 14.0, "HISS": 15.0, "r²SCAN": 12.0}}, {"charge": 2, "net_spin_μB": 1, "structure_in_HSE06": "One As lies on a 4-fold site of Si, with 3 C at 1.95 to 1.96 Å. A 4-fold site of C is empty, 1.85 Å from the As.", "relaxation_energy_eV": {"HSE06": 0.51, "DD-r²SCAN": 0.53, "HISS": 0.56, "r²SCAN": 0.48}, "phonon_energy_meV": {"HSE06": 32, "DD-r²SCAN": 33, "HISS": 34, "r²SCAN": 33}, "Huang_Rhys_factor": {"HSE06": 14.0, "DD-r²SCAN": 14.0, "HISS": 14.0, "r²SCAN": 12.0}}], "electron_capture": {"reaction": "As_Si–v_C(+3) + e⁻ → As_Si–v_C(+2)", "centre": "attractive", "energy_released_eV": {"HSE06": 2.38, "DD-r²SCAN": 2.66, "HISS": 2.57, "r²SCAN": 2.3}, "barrier_rests_on_an_extended_curve_in": "HSE06, DD-r²SCAN and r²SCAN", "barrier_on_the_curves_eV": {"HSE06": "over 2.5", "DD-r²SCAN": "over 2.5", "HISS": "not found, as the level stops moving", "r²SCAN": "over 2.5"}, "Marcus's_barrier_eV": {"HSE06": 1.65, "DD-r²SCAN": 2.15, "HISS": 1.72, "r²SCAN": 1.79}, "emitted_light_eV": {"HSE06": 1.87, "DD-r²SCAN": 2.14, "HISS": 2.01, "r²SCAN": 1.82}, "its_width_at_0_K_eV": {"HSE06": 0.35, "DD-r²SCAN": 0.36, "HISS": 0.37, "r²SCAN": 0.35}, "absorbed_light_that_frees_the_carrier_eV": {"HSE06": 2.91, "DD-r²SCAN": 3.2, "HISS": 3.16}, "doubts_on_the_cross_section": "In HSE06 the capture releases over three times its relaxation energy, where one vibration gives far too little, and other routes usually take over. An attractive centre often captures much faster through its hydrogen-like states.", "direct_multiphonon_cross_section_at_300_K_cm²": {"HSE06": "under 1e-24", "DD-r²SCAN": "under 1e-24", "r²SCAN": "under 1e-24"}, "in_HSE06": {"coupling_eV_per_u½Å": 0.06, "coupling_taken_at": "As_Si–v_C(+2)", "Sommerfeld_factor_at_300_K": 28.0}}, "hole_capture": {"reaction": "As_Si–v_C(+2) + h⁺ → As_Si–v_C(+3)", "centre": "repulsive", "energy_released_eV": {"HSE06": 0.76, "DD-r²SCAN": 0.84, "HISS": 1.11, "r²SCAN": 0.31}, "barrier_on_the_curves_eV": {"HSE06": 0.03, "DD-r²SCAN": 0.05, "r²SCAN": 0.01}, "Marcus's_barrier_eV": {"HSE06": 0.03, "DD-r²SCAN": 0.04, "HISS": 0.12, "r²SCAN": 0.01}, "emitted_light_eV": {"HSE06": 0.23, "DD-r²SCAN": 0.31, "HISS": 0.52}, "its_width_at_0_K_eV": {"HISS": 0.39}, "absorbed_light_that_frees_the_carrier_eV": {"HSE06": 1.27, "DD-r²SCAN": 1.37, "HISS": 1.67, "r²SCAN": 0.78}, "doubts_on_the_cross_section": "A point charge overstates the repulsion of so heavy or weakly screened a carrier.", "direct_multiphonon_cross_section_at_300_K_cm²": {"HSE06": 1.7e-19, "DD-r²SCAN": 1e-19, "HISS": 2.1e-20, "r²SCAN": 1.5e-19}, "its_range_among_the_hybrids_in_decades": 0.9, "in_HSE06": {"coupling_eV_per_u½Å": 0.032, "coupling_taken_at": "As_Si–v_C(+3)", "Sommerfeld_factor_at_300_K": 2.2e-05, "coefficient_at_300_K_cm³_per_s": 1.6e-12, "cross_section_cm²": {"150 K": 5.6e-21, "450 K": 8.5e-19}, "its_activation_energy_near_300_K_eV": 0.11}}, "agreement_between_methods": {"the_level_lies": {"in the gap's lower half": "HSE06, DD-r²SCAN, HISS and r²SCAN"}, "the_lower_barrier_on_the_curves_is": {"the hole's": "HSE06, DD-r²SCAN and r²SCAN"}, "the_electron's_capture_is": {"inverted": "HSE06, DD-r²SCAN, HISS and r²SCAN"}, "the_hole's_capture_is": {"inverted": "HSE06, DD-r²SCAN and HISS", "not inverted": "r²SCAN"}, "range_of_λ_among_the_hybrids_as_percent_of_its_mean": 10}, "atoms_in_HSE06": {"orbital_that_takes_the_carrier": "By Löwdin's projections at x = 0.5 and one k-point, which can make like atoms differ, it has 20% on As1 (mostly p), 15% on Si1 (mostly p), 15% on Si2 (mostly p) and 8% on Si3 (mostly p), and 6% on the half of the atoms that is furthest from the defect.", "bonds_and_near_distances_that_change_most_Å_from_+3_to_+2": ["Si1–Si3 3.620 → 3.319", "Si3–Si2 3.620 → 3.320", "Si1–Si2 3.511 → 3.233", "Si1–C6 1.820 → 1.860", "C7–Si2 1.820 → 1.860", "C4–Si4 1.942 → 1.905", "Si5–C5 1.942 → 1.906", "Si1–C9 1.824 → 1.860", "Si2–C8 1.823 → 1.860"], "shortest_distances_between_a_vacancy's_neighbours_Å": ["Si–As 3.19 → 3.17 (3.08 in the perfect crystal)", "Si–As 3.19 → 3.17 (3.08 in the perfect crystal)", "Si–As 3.31 → 3.23 (3.08 in the perfect crystal)", "Si–Si 3.51 → 3.23 (3.08 in the perfect crystal)", "Si–Si 3.62 → 3.32 (3.08 in the perfect crystal)", "Si–Si 3.62 → 3.32 (3.08 in the perfect crystal)"], "columns": "atom | place at x = 0, in Å from the defect's middle | move to x = 1, in Å | moments at x = 0 and 1, in μB | Bader charges likewise", "nearest_atoms": ["As1 | 0.72 0.41 0.30 | 0.07 0.04 0.01 | 0.00 0.21 | 0.82 0.87", "C1 | 0.80 2.26 -0.32 | 0.03 0.04 0.01 | 0.00 0.04 | -2.33 -2.37", "C2 | 2.36 -0.44 -0.32 | 0.05 0.01 0.01 | 0.00 0.04 | -2.33 -2.37", "C3 | 0.81 0.47 2.25 | 0.03 0.01 0.02 | 0.00 0.04 | -2.34 -2.36", "Si1 | -2.46 0.61 0.43 | 0.08 -0.11 -0.07 | 0.00 0.12 | 2.60 2.37", "Si2 | -0.70 -2.43 0.43 | -0.06 0.13 -0.07 | 0.00 0.12 | 2.60 2.37", "Si3 | -0.71 -0.41 -2.57 | -0.04 -0.02 0.19 | 0.00 0.08 | 2.70 2.52", "C4 | -3.77 -0.42 -0.31 | -0.04 -0.01 0.00 | 0.00 0.04 | -2.82 -2.85", "C5 | -2.25 -3.06 -0.31 | -0.03 -0.03 0.00 | 0.00 0.04 | -2.82 -2.85", "C6 | -2.25 2.26 -0.31 | 0.01 -0.03 0.00 | 0.00 0.00 | -2.84 -2.82", "C7 | 0.83 -3.08 -0.31 | -0.02 0.02 0.00 | 0.00 0.00 | -2.84 -2.82", "C8 | -0.72 -2.20 2.24 | -0.01 0.02 -0.03 | 0.00 0.01 | -2.83 -2.82", "C9 | -2.26 0.48 2.24 | 0.01 -0.01 -0.03 | 0.00 0.01 | -2.83 -2.82", "Si4 | -5.36 0.48 0.34 | 0.00 -0.01 -0.01 | 0.00 0.01 | 2.84 2.85", "Si5 | -2.26 -4.89 0.34 | 0.00 0.01 -0.01 | 0.00 0.01 | 2.83 2.85"]}, "curves_in_HSE06": {"columns": "x | Q in u½Å | the cell's energy in eV above its own minimum, of As_Si–v_C(+3) | of As_Si–v_C(+2). Brackets mark a point that the curve leaves out, as one charge's electrons are changing their state there or before it, and a dash one that wasn't obtained.", "points": ["-2.38 | -4.51 | 2.601 | –", "-1.75 | -3.31 | 1.399 | (2.506)", "-1.14 | -2.17 | 0.600 | 1.653", "-0.56 | -1.05 | 0.142 | 0.955", "0.00 | 0.00 | 0.000 | 0.422", "0.25 | 0.47 | 0.028 | 0.243", "0.50 | 0.95 | 0.113 | 0.110", "0.75 | 1.42 | 0.252 | 0.028", "1.00 | 1.89 | 0.443 | 0.000", "1.56 | 2.96 | 1.053 | 0.146", "2.13 | 4.04 | 1.895 | 0.610", "2.70 | 5.11 | 2.925 | 1.417", "3.26 | 6.18 | (4.206) | 2.627"]}, "host_crystal": {"primitive_cell_Å": ["3.0779 0.0000 0.0000", "-1.5390 2.6655 0.0000", "0.0000 0.0000 10.0772"], "supercell_matrix": [[0, 4, 0], [2, -1, -1], [-5, -2, 0]], "nearest_image_Å": 12.3, "means_over_directions_in_r²SCAN": {"optical_permittivity": 6.64, "static_permittivity": 10.0, "mean_longitudinal_optical_phonon_meV": 121}, "masses_of_one_band_and_valley_in_HSE06": {"electron": {"density_of_states": 0.35, "harmonic_mean": 0.34}, "hole": {"density_of_states": 1.6, "harmonic_mean": 0.68}}}, "notes_on_the_results": {"notes_with_values_in_HSE06_unless_they_name_another_method": ["In the search for starts this pair at +3 lay above its separated parts at every Fermi level, so there it isn't bound, and would last only while they can't move.", "In HISS the level stops moving along the line before it reaches the conduction band. An excited state, which an extended curve may follow, or other motions could still take it there, so this doesn't show that electrons are captured slowly."]}, "run_times": ["HSE06 relaxation and search for lower electronic states in our DFT code, 3 runs (159 atoms): 21 to 34 s each on one H200.", "HSE06 in our DFT code: both charges' relaxations, the points of both curves, and the searches for lower electronic states (159 atoms): 203 s on one H200.", "HSE06 relaxation of the perfect supercell, and band edges in the primitive cell, in our DFT code (160 atoms): 12 s on one H200.", "HSE06 electron–phonon couplings with the band edges in our DFT code (159 atoms): 103 s on one H200.", "DD-r²SCAN in our DFT code: both charges' relaxations, the points of both curves, and the searches for lower electronic states (159 atoms): 188 s on one H200.", "DD-r²SCAN relaxation of the perfect supercell, and band edges in the primitive cell, in our DFT code (160 atoms): 15 s on one H100.", "HISS in our DFT code: both charges' relaxations, the points of both curves, and the searches for lower electronic states (159 atoms): 232 s on one H200.", "HISS relaxation of the perfect supercell, and band edges in the primitive cell, in our DFT code (160 atoms): 33 s on one H200.", "r²SCAN in our DFT code: both charges' relaxations, the points of both curves, and the searches for lower electronic states (159 atoms): 705 s on 32 vCPUs (AMD EPYC).", "r²SCAN relaxation of the perfect supercell, and band edges in the primitive cell, in our DFT code (160 atoms): 17 s on 32 vCPUs (AMD EPYC)."]}